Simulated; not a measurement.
{"what": "The passage of one Sc atom through monolayer 1H-WS₂ with two neighbouring S vacancies in the upper face.", "series": ["Metals through monolayer 1H-WS₂ with two neighbouring S vacancies in the upper face (the metal changes)", "Sc through openings in monolayer 1H-WS₂ (the opening changes)"], "method": "Plane-wave PAW DFT in our DFT code, with a smooth cutoff about 330 eV, Gaussian smearing of 0.01 eV, a dipole correction and a search for lower electronic states at each minimum and top. Structures, and every value that names no other method, are from r²SCAN+rVV10 on Γ alone, at its own lattice constant. The values of HSE06+rVV10, rev-vdW-DF2, RPBE are single points at those structures, and not their own minima or saddles. HSE06's rVV10 has our DFT code's own fitted damping. RPBE has no dispersion. Each value under energies includes the change that r²SCAN+rVV10 gave on a Γ-centred 3×3 k-mesh. The periodic cell is neutral, with one guest, and the sheet free-standing, with no substrate, metal film or field. Energies are static, with no zero-point or thermal terms, and with collinear spin and no spin–orbit coupling.", "search": "The learned potential PET-MAD-S 1.6 proposed the structures: it dropped the atom on up to ten spots of each face (or of one, where they're alike) and put it at 16 random places in the sheet, all within 2.3 Å of the defect's middle, and relaxed 14 ways through, of which 2 had their minima relaxed in DFT. The minima and tops given here were then relaxed in r²SCAN+rVV10, with every atom free and the cell fixed, the tops by a climbing elastic band. The atom was also dropped into the widest channel in r²SCAN+rVV10 itself. The path is the lowest over all those hops, which may be joined through copies by symmetry. Hops that looked far lower than the highest weren't climbed. No path was tried on which the atom stays behind in place of one of the sheet's, so a lower route may exist.", "lab_check": "The barriers are unchecked, as we found no measured one for a metal's passage through a known opening. Against related measurements, mostly on supported sheets or bulk crystals, r²SCAN+rVV10 missed two of our marks. Taking a top under the free atom's energy plus 0.3 eV as passable, it gave 4 of 5 reported outcomes (3 of them inferred with DFT's help), but not the only one that was blocked, Au at bilayer silica. For K on graphene it gave a binding 46% (0.46 eV) stronger, and a height just over 7% lower, than those on graphite, against marks of 25% and 7%. It met our marks on 6 bond lengths in graphene's holes (1.2% off on average; 4 are EXAFS fits of N-doped carbon powders) and on adatoms' sites and magnetism (5 of 6 right, but not Co's site).", "known_errors": "The search can miss a lower path or minimum. A second one, with other random starts and twice the effort, moved 5 of 58 random cases' barriers by over 0.1 eV: one down by 0.4 eV (53%), and four up by 8 to 14%. Another learned potential led DFT to a barrier over 0.1 eV lower in 2 of 27 (by 4 to 5%), and to such a deeper minimum in 1 of 28 (by 7% of its binding). Cells about twice as large moved 10 barriers by 0.05 eV on average (1.5% of their mean, but 45% of the smallest), and their binding energies by up to 7%, though the cases that depend most on the k-mesh weren't among them. In 4 cases VASP, on the same structures, differed by up to 0.02 eV in the barrier (at most 8%) and up to 0.13 eV in the binding energy (29% of that one).", "definitions": "A minimum counts if the guest has pulled none of the sheet's atoms from its place and lies within 3.1 Å of the defect's axis, or else only where no other was found. A landing is the lowest such one that an atom dropped from that side relaxed into, which can lie within the sheet, or at which the proposed paths stopped at over 2.1 Å from the middle on that side, if the way from there has the same top. A barrier is the path's top over that landing, so it leaves out the energy to get away again afterwards. The binding energy is the free atom's and the empty sheet's, less that of the deepest minimum that counts, which needn't lie on the path. A height is over the sheet's middle plane, as that lies about the atom. The solid metal is hcp Sc.", "empty_sheet": {"cell": "W27S52", "unstrained_lattice_constant_A": 3.17, "faces_are_alike": false, "widest_straight_channel_radius_to_the_nuclei_A": 1.66, "cell_moment_muB": {"r²SCAN+rVV10": 0.0, "HSE06+rVV10": 0.0, "rev-vdW-DF2": 0.0, "RPBE": 0.0}, "highest_filled_and_lowest_empty_level_from_the_upper_vacuum_eV": {"r²SCAN+rVV10": [-5.89, -4.6], "HSE06+rVV10": [-6.15, -4.44]}, "about": "This is the lowest form that was found from starts near the plain cut. One whose atoms have hopped to other sites could be lower.", "largest_move_as_the_opening_relaxed_A": 0.27}, "free_atom_moment_muB": {"r²SCAN+rVV10": 1.0, "HSE06+rVV10": 1.0, "rev-vdW-DF2": 1.0, "RPBE": 1.0}, "energies": {"barrier_from_above_eV": {"r²SCAN+rVV10": 5.25, "HSE06+rVV10": 5.36, "rev-vdW-DF2": 5.06, "RPBE": 5.4}, "barrier_from_below_eV": {"r²SCAN+rVV10": 3.15, "HSE06+rVV10": 3.2, "rev-vdW-DF2": 3.06, "RPBE": 3.36}, "binding_energy_eV": {"r²SCAN+rVV10": 5.05, "HSE06+rVV10": 4.88, "rev-vdW-DF2": 4.84, "RPBE": 4.16}, "top_over_the_free_atom_eV": {"r²SCAN+rVV10": 0.2, "HSE06+rVV10": 0.47, "rev-vdW-DF2": 0.22, "RPBE": 1.23}, "deepest_minimum_over_the_solid_metal_eV": {"r²SCAN+rVV10": -0.85}, "top_over_the_solid_metal_eV": {"r²SCAN+rVV10": 4.4}, "deepest_minimum_over_an_adatom_on_the_perfect_sheet_eV": {"r²SCAN+rVV10": -3.18, "HSE06+rVV10": -3.45, "rev-vdW-DF2": -3.03, "RPBE": -2.98}, "top_over_an_adatom_on_the_perfect_sheet_eV": {"r²SCAN+rVV10": 2.07, "HSE06+rVV10": 1.9, "rev-vdW-DF2": 2.03, "RPBE": 2.41}}, "agreement": {"barrier_from_above": "The 4 functionals span 0.34 eV (6% of r²SCAN+rVV10's value), and agree on the sign.", "binding_energy": "The 4 functionals span 0.89 eV (18% of r²SCAN+rVV10's value), and agree on the sign.", "top_over_the_free_atom": "The 4 functionals span 1.03 eV (515% of r²SCAN+rVV10's value), and agree on the sign."}, "rates": {"about": "log₁₀ of the passages a second of an atom at the upper landing, by Arrhenius's law with an assumed, and not calculated, attempt frequency of 10¹³ per second. It leaves out getting away on the far side, and the atom's leaving by easier ways.", "at_100_C": {"r²SCAN+rVV10": -57.9, "HSE06+rVV10": -59.4, "rev-vdW-DF2": -55.3, "RPBE": -59.9, "spread_in_decades": 4.6}, "at_400_C": {"r²SCAN+rVV10": -26.3, "HSE06+rVV10": -27.1, "rev-vdW-DF2": -24.9, "RPBE": -27.4, "spread_in_decades": 2.5}}, "landing_from_above": {"height_A": 2.14, "nearest_neighbours_A": {"W": [2.7, 2.8, 2.97], "S": [2.77, 2.86, 2.95]}, "guest_hirshfeld_moment_muB": 0.35, "guest_bader_charge_e": 1.43, "largest_move_of_a_sheet_atom_A": 0.16, "cell_moment_muB": {"r²SCAN+rVV10": 1.0, "HSE06+rVV10": 1.0, "rev-vdW-DF2": 1.0, "RPBE": 1.0}, "highest_filled_and_lowest_empty_level_from_the_upper_vacuum_eV": {"r²SCAN+rVV10": [-5.01, -4.3], "HSE06+rVV10": [-5.29, -4.12]}}, "landing_from_below": {"height_A": -2.92, "nearest_neighbours_A": {"S": [2.37, 2.37, 2.38], "W": [3.3, 3.31, 3.46]}, "guest_hirshfeld_moment_muB": 0.67, "guest_bader_charge_e": 1.45, "largest_move_of_a_sheet_atom_A": 0.23, "cell_moment_muB": {"r²SCAN+rVV10": 1.0, "HSE06+rVV10": 1.0, "rev-vdW-DF2": 1.0, "RPBE": 1.0}, "highest_filled_and_lowest_empty_level_from_the_upper_vacuum_eV": {"r²SCAN+rVV10": [-4.86, -4.44], "HSE06+rVV10": [-5.24, -4.25]}}, "top_of_the_path": {"height_A": 0.46, "nearest_neighbours_A": {"W": [2.47, 2.57, 2.86, 3.01], "S": [2.48, 2.58, 2.77]}, "guest_hirshfeld_moment_muB": 0.23, "guest_bader_charge_e": 1.35, "sheet_bonds_opened": ["S–W from 2.37 to 4.18 Å", "S–W from 2.38 to 3.15 Å"], "sheet_bonds_made": ["S–W from 3.99 to 2.60 Å"], "largest_move_of_a_sheet_atom_A": 1.81, "cell_moment_muB": {"r²SCAN+rVV10": 1.0, "HSE06+rVV10": 1.0, "rev-vdW-DF2": 1.0, "RPBE": 1.0}, "highest_filled_and_lowest_empty_level_from_the_upper_vacuum_eV": {"r²SCAN+rVV10": [-5.3, -4.96], "HSE06+rVV10": [-5.53, -4.86]}, "energy_of_bending_the_sheet_alone_eV": 6.33}, "path": {"about": "From above to below, in r²SCAN+rVV10, without the finer mesh. Energies count from the landing from above, and the images' include the smearing's entropy.", "steps": [{"minimum_eV": 0.0, "height_A": 2.14, "nearest_neighbours_A": {"W": [2.7, 2.8, 2.97], "S": [2.77, 2.86, 2.95]}}, {"hop": "climbed", "top_eV": 5.25, "images_height_A": [2.14, 2.11, 1.71, 1.37, 0.89, 0.46, -0.2, -0.62, -1.0], "images_eV": [0.0, 0.09, 1.66, 3.5, 4.38, 5.25, 4.23, 3.76, 3.51], "images_cell_moment_muB": [1.0, 1.0, 1.0, 1.0, 1.0, 1.0, 1.0, 1.0, 1.0]}, {"minimum_eV": 3.51, "height_A": -1.0, "nearest_neighbours_A": {"S": [2.33, 2.35, 2.43, 2.7], "W": [2.63, 2.97, 3.01, 3.22, 3.44]}}, {"hop": "climbed", "top_eV": 3.53, "images_height_A": [-1.0, -1.07, -1.25, -1.54, -2.06, -2.33, -2.57], "images_eV": [3.51, 3.53, 3.41, 3.37, 3.29, 3.28, 2.91], "images_cell_moment_muB": [1.0, 1.0, 1.0, 1.0, 1.0, 1.0, 1.0]}, {"minimum_eV": 2.91, "height_A": -2.57, "nearest_neighbours_A": {"S": [2.27, 2.4, 2.44], "W": [2.8, 3.48]}}, {"hop": "climbed", "top_eV": 2.93, "images_height_A": [-2.57, -2.48, -2.54, -2.7, -2.92, -2.94, -3.23, -3.26, -2.92], "images_eV": [2.91, 2.93, 2.78, 1.97, 2.31, 2.19, 2.57, 2.64, 2.1], "images_cell_moment_muB": [1.0, 1.0, 1.0, 1.0, 1.0, 1.0, 1.0, 1.0, 1.0], "its_dips_relaxed": [{"minimum_eV": 1.93, "height_A": -2.68, "nearest_neighbours_A": {"S": [2.28, 2.36, 2.36], "W": [3.08, 3.22, 3.22]}}, {"minimum_eV": 2.1, "height_A": -2.92, "nearest_neighbours_A": {"S": [2.37, 2.37, 2.38], "W": [3.3, 3.31, 3.47]}}]}, {"minimum_eV": 2.1, "height_A": -2.92, "nearest_neighbours_A": {"S": [2.37, 2.37, 2.38], "W": [3.3, 3.31, 3.46]}}], "crosses_this_far_from_the_axis_A": 1.1, "higher_paths_tops_eV": [5.97]}, "structures": {"about": "Cartesian positions in Å, from r²SCAN+rVV10, of the guest and of 24 of the sheet's atoms about its way.", "cell": [[14.265, 8.236, 0.0], [-14.265, 8.236, 0.0], [0.0, 0.0, 17.0]], "empty": ["W 2.26 -0.50 -0.12", "S 3.82 -1.36 1.51", "S 3.96 -1.36 -1.60", "S -3.84 1.38 1.53", "S -3.96 1.39 -1.59", "W -0.72 -0.42 -0.20", "S 0.77 -1.39 -1.75", "W -2.30 2.25 -0.09", "S -0.82 1.36 -1.75", "S -2.33 4.03 1.52", "S -2.40 4.11 -1.60", "W 0.70 2.21 -0.12", "S 2.15 1.24 1.50", "S 2.37 1.37 -1.62", "W -0.79 5.00 -0.03", "S 0.73 3.99 1.51", "S 0.80 4.10 -1.60", "W -2.32 -3.15 -0.02", "S -0.73 -4.01 1.53", "S -0.77 -4.12 -1.59", "W 0.80 -3.12 -0.10", "W -3.89 -0.43 -0.02", "S -2.17 -1.25 1.49", "S -2.35 -1.36 -1.65"], "landing_from_above": ["Sc -0.66 1.61 1.95", "W 2.28 -0.49 -0.15", "S 3.82 -1.36 1.50", "S 3.98 -1.37 -1.60", "S -3.84 1.37 1.52", "S -4.02 1.34 -1.63", "W -0.73 -0.43 -0.22", "S 0.80 -1.39 -1.77", "W -2.37 2.25 -0.17", "S -0.81 1.37 -1.79", "S -2.32 4.01 1.52", "S -2.39 4.17 -1.63", "W 0.80 2.22 -0.25", "S 2.14 1.24 1.50", "S 2.46 1.33 -1.69", "W -0.80 5.01 -0.06", "S 0.72 3.96 1.48", "S 0.80 4.17 -1.65", "W -2.32 -3.14 0.00", "S -0.72 -4.00 1.54", "S -0.78 -4.12 -1.58", "W 0.79 -3.10 -0.09", "W -3.91 -0.45 -0.02", "S -2.18 -1.23 1.51", "S -2.39 -1.37 -1.65"], "landing_from_below": ["Sc 0.86 0.51 -3.09", "W 2.30 -0.37 -0.23", "S 3.78 -1.31 1.45", "S 3.99 -1.37 -1.64", "S -3.85 1.36 1.55", "S -4.01 1.38 -1.58", "W -0.82 -0.47 -0.22", "S 0.76 -1.46 -1.77", "W -2.36 2.21 -0.10", "S -0.90 1.39 -1.77", "S -2.33 4.00 1.52", "S -2.41 4.12 -1.59", "W 0.83 2.17 -0.23", "S 2.23 1.28 1.47", "S 2.55 1.47 -1.72", "W -0.80 4.98 -0.04", "S 0.75 3.93 1.45", "S 0.81 4.14 -1.64", "W -2.35 -3.17 -0.02", "S -0.75 -4.01 1.55", "S -0.80 -4.16 -1.58", "W 0.74 -3.14 -0.10", "W -3.92 -0.45 -0.02", "S -2.19 -1.26 1.51", "S -2.41 -1.39 -1.67"], "top_of_the_path": ["Sc -1.18 0.49 0.58", "W 2.31 -0.47 0.03", "S 3.86 -1.42 1.56", "S 3.90 -1.35 -1.56", "S -3.83 1.48 1.51", "S -4.03 1.36 -1.62", "W -0.02 -1.66 0.90", "S 0.68 -1.44 -1.34", "W -2.48 2.55 -0.24", "S -0.84 1.54 -1.65", "S -2.37 4.21 1.45", "S -2.44 4.34 -1.76", "W 0.77 2.45 -0.16", "S 2.17 1.40 1.54", "S 2.34 1.36 -1.58", "W -0.81 5.10 -0.12", "S 0.71 4.15 1.48", "S 0.81 4.24 -1.69", "W -2.39 -3.23 0.09", "S -0.68 -4.08 1.60", "S -0.89 -4.17 -1.63", "W 0.95 -3.53 -0.25", "W -4.00 -0.43 0.08", "S -2.40 -1.42 1.80", "S -2.27 -1.27 -1.26"]}, "run_times": ["relaxation with r²SCAN+rVV10 in our DFT code (3 atoms): 5 s on 8 vCPUs (AMD EPYC).", "starting structures, relaxed by the learned potential PET-MAD-S 1.6 (79 atoms): 59 s on 4 vCPUs (AMD EPYC).", "r²SCAN+rVV10 relaxations in our DFT code, with searches for lower electronic states, 31 runs (79 to 80 atoms): 67 to 1,004 s each on 16 vCPUs (AMD EPYC, Intel Xeon).", "a search for resting places and paths, by the learned potential PET-MAD-S 1.6 (80 atoms): 2,324 s on 8 vCPUs (AMD EPYC).", "r²SCAN+rVV10 climbing elastic band in our DFT code, with a search for lower electronic states at its top, 5 runs (80 atoms): 424 to 2,192 s each on 16 vCPUs (AMD EPYC, Intel Xeon).", "single points in our DFT code, with searches for lower electronic states, by r²SCAN+rVV10, rev-vdW-DF2, RPBE, 5 runs (1 to 80 atoms): 48 to 504 s each on 16 vCPUs (AMD EPYC, Intel Xeon).", "HSE06+rVV10 single point in our DFT code, started from r²SCAN+rVV10's, with searches for lower electronic states, 3 runs (80 atoms): 25 to 68 s each on one H100.", "single points in our DFT code, with searches for lower electronic states, by r²SCAN+rVV10 (79 atoms): 386 s on 16 vCPUs (Intel Xeon).", "HSE06+rVV10 single point in our DFT code, started from r²SCAN+rVV10's, with searches for lower electronic states, 2 runs (1 to 79 atoms): 12 to 23 s each on one H200.", "r²SCAN+rVV10 relaxation of the solid metal in our DFT code (2 atoms): 35 s on 8 vCPUs (AMD EPYC)."]}